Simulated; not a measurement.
{"formula": "K5AuF8", "space_group": "I-4", "property": "spin–orbit splittings at the band edges", "method": {"name": "r²SCAN with spin–orbit coupling", "program": "dft", "known_error": "In our tests on 11 semiconductors with no atom heavier than tellurium, r²SCAN's split-off energies were typically 5% under the measured ones (in Carrier and Wei, arXiv:cond-mat/0403409), while its gaps are usually too narrow, and its spin splittings have had only one test against measurement (Sakano et al., arXiv:1205.3005)."}, "notes": ["The bands, and so the gap, were made self-consistent with spin–orbit coupling, with no atom moved.", "Coordinates of k are in the reciprocal axes of the conventional cell.", "The remaining notes are on the crystal's structure and ground state.", "In our tests on compounds of Rh, Ir, Pd, Pt or Au with oxygen or a halogen, the gap in r²SCAN was typically 30 to 50% narrower than HSE06's, which may itself be too wide."], "structure": {"cell": {"a": 7.687, "c": 8.282}, "sites": [["K", "2a", 0, 0, 0], ["K", "8g", 0.1332, 0.2822, 0.6096], ["Au", "2c", 0, 0.5, 0.25], ["F", "8g", 0.0288, 0.249, 0.2611], ["F", "8g", 0.109, 0.3133, 0.9211]], "relaxed_in": "r²SCAN", "starting_structure": "a calculated one from the Alexandria database"}, "values": {"r²SCAN_gap_without_the_coupling_eV": 2.19, "r²SCAN_gap_with_the_coupling_eV": 2.23, "valence_top_at": "near k = (0.04, 0.25, 0.54)", "conduction_bottom_at": "zone-boundary point k = (0, 0, 1)", "valence_spin_splitting_meV": 27, "conduction_spin_splitting_meV": 0, "conduction_spin_splitting_coefficient_α_eV_Å": "under 0.05"}, "ground_state": {"method": "r²SCAN", "program": "dft", "energy_above_hull_meV_per_atom": 51, "magnetic_order": "none"}, "notes_on_the_results": {"notes": ["Without the coupling, neither edge is a threefold level that lies clear of the other bands, so no split-off energy is given.", "Spins at the valence edge: the band's two branches lie 27 meV apart. The edge is a valley away from the k-points at which time reversal makes them meet, so it has no linear coefficient. Of such points the band comes nearest to the edge at the zone-boundary point k = (0.5, 0.5, 0), 20 meV lower, near which its branches part by 2αk, with α of 0.08 eV Å along [3 2 0] and next to nothing across it.", "Spins at the conduction edge: the band's two branches lie within 1 meV of each other. Near the zone-boundary point k = (0, 0, 1) they have no splitting that is linear in k, or one with a coefficient under 0.05 eV Å."]}, "run_times": {"this_property": ["r²SCAN+SOC single point with band energies (14 atoms, 45 k-points, with a search for the band edges over many further k-points): 36 s on 16 vCPUs (Intel Xeon)."]}}